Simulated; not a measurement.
{"formula": "BaZn3V2O8(OH)2", "space_group": "R-3m", "property": "effective masses", "method": {"name": "r²SCAN without spin–orbit coupling or phonons, as the bare bands' conductivity masses, averaged over each edge's carriers at 300 K", "program": "The DFT code and BoltzTraP2 26.3.1"}, "notes": ["A carrier's mass is the harmonic mean over directions.", "The distance to the next band is the least at one k-point, among the states within 0.1 eV of the edge.", "Coordinates of k are in the reciprocal axes of the conventional cell.", "The remaining notes are on the crystal's structure and ground state.", "In our tests on thirteen oxides of pentavalent V, the gap in r²SCAN was from 13% narrower than the measured one to 30% wider, and more often wider."], "caution": "Some of these results are doubtful; see the notes after them.", "values": {"electron_mass_mₑ": 3.6, "electron_masses_by_direction_mₑ": {"in the ab plane": 3.3, "along c": 4.4}, "electron_density_of_states_mass_mₑ": 6.7, "effective_density_of_conduction_states_at_300_K_per_cm3": 4.4e+20, "conduction_bottom_at": "zone-boundary point k = (0.5, 0, 0.5)", "distance_to_the_next_conduction_band_eV": 0.16, "hole_mass_mₑ": 2.7, "hole_masses_by_direction_mₑ": {"in the ab plane": 1.9, "along c": 16}, "hole_density_of_states_mass_mₑ": 4.9, "effective_density_of_valence_states_at_300_K_per_cm3": 2.8e+20, "valence_top_at": "zone-boundary point k = (0, 0, 1.5)", "distance_to_the_next_valence_band_eV": 0.0}, "structure": {"cell": {"a": 5.941, "c": 20.941}, "sites": [["Ba", "3a", 0, 0, 0], ["Zn", "9d", 0.5, 0, 0.5], ["V", "6c", 0, 0, 0.4121], ["O", "6c", 0, 0, 0.2102], ["O", "6c", 0, 0, 0.3326], ["O", "18h", 0.1607, 0.8393, 0.562], ["H", "6c", 0, 0, 0.2577]], "relaxed_in": "r²SCAN", "starting_structure": "a measured one from the Crystallography Open Database"}, "ground_state": {"method": "r²SCAN", "program": "dft", "energy_above_hull_meV_per_atom": 0, "magnetic_order": "none"}, "notes_on_the_results": {"notes": ["Two bands meet at the valence top."], "on_the_method": {"known_error": "We have no test on bands as narrow as its electrons', whose masses depend strongly on the functional, and whose real carriers often hop as small polarons, while in our tests the holes' masses of nine semiconductors were 13% off HSE06's."}}, "run_times": {"this_property": ["r²SCAN single point with band energies (18 atoms, 50 k-points, bands at 32 k-points): 22 s on 4 vCPUs (AMD EPYC).", "r²SCAN single point with band energies, 4 runs (18 atoms, 50 k-points): from 13 s (bands at 155 k-points) to 21 s (bands at 320 k-points) on 16 vCPUs (AMD EPYC), summing to 65 s.", "BoltzTraP2, band interpolation and Boltzmann transport (18 atoms, 7 bands, 363 irreducible k-points): 6 s on 4 vCPUs (Intel Xeon).", "Together these used 19 vCPU-minutes."]}}